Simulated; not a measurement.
{"formula": "C18H28FeN14O2Se2", "space_group": "P-1", "property": "Mössbauer parameters", "of": {"nucleus": "57Fe"}, "method": {"name": "r²SCAN+rVV10", "program": "dft", "known_error": "In our tests its isomer shifts missed 37 measured ones by 0.07 mm/s on average, and its splittings were typically a quarter off, but far more in FeSi, FeP and FeSe and where d orbitals are nearly degenerate."}, "notes": ["The parameters are for atoms at rest. Velocities are for the γ ray of 14.41 keV. The splitting has the sign of eQVzz, for the excited level's tabulated quadrupole moment Q of +160 mb (Stone, IAEA, INDC(NDS)-0833, 2021).", "The isomer shift is against α-iron, at room temperature, from the density at the nucleus by a straight line that is fitted to the measured shifts of 37 sites.", "The remaining notes are on the crystal's structure and ground state.", "The gap in r²SCAN+rVV10 is typically 20 to 30% too narrow, by our tests."], "caution": "The crystal's structure or ground state is in some doubt; see the notes after the results.", "structure": {"cell": {"a": 7.381, "b": 9.149, "c": 10.219, "alpha": 114.76, "beta": 91.77, "gamma": 96.06}, "sites": [["Fe", "1a", 0, 0, 0], ["C", "2i", 0.0758, 0.8258, 0.6904], ["C", "2i", 0.1502, 0.7047, 0.0013], ["C", "2i", 0.1571, 0.0793, 0.7696], ["C", "2i", 0.2648, 0.0824, 0.5398], ["C", "2i", 0.2983, 0.269, 0.1568], ["C", "2i", 0.3842, 0.049, 0.1409], ["C", "2i", 0.4082, 0.5038, 0.5322], ["C", "2i", 0.4259, 0.544, 0.6924], ["C", "2i", 0.4711, 0.0845, 0.5362], ["O", "2i", 0.0166, 0.5697, 0.3121], ["N", "2i", 0.0741, 0.8013, 0.9826], ["N", "2i", 0.0859, 0.9673, 0.8111], ["N", "2i", 0.1348, 0.8454, 0.5775], ["N", "2i", 0.1866, 0.0072, 0.6296], ["N", "2i", 0.2429, 0.1098, 0.1005], ["N", "2i", 0.4638, 0.2999, 0.2257], ["N", "2i", 0.4795, 0.8391, 0.7824], ["H", "2i", -0.0652, 0.4251, 0.7733], ["H", "2i", 0.0274, 0.7082, 0.6868], ["H", "2i", 0.0756, 0.6679, 0.3928], ["H", "2i", 0.1849, 0.2088, 0.8353], ["H", "2i", 0.1962, 0.0146, 0.4312], ["H", "2i", 0.2272, 0.2052, 0.5834], ["H", "2i", 0.2222, 0.3603, 0.1503], ["H", "2i", 0.2922, 0.5471, 0.735], ["H", "2i", 0.3211, 0.387, 0.4775], ["H", "2i", 0.3347, 0.5932, 0.5153], ["H", "2i", 0.3877, 0.922, 0.1128], ["H", "2i", 0.4636, 0.8509, 0.3533], ["H", "2i", 0.4832, 0.8446, 0.5232], ["H", "2i", 0.4948, 0.455, 0.7133], ["Se", "2i", 0.2889, 0.5745, 0.0357]], "relaxed_in": "r²SCAN+rVV10", "starting_structure": "a measured one from the Crystallography Open Database"}, "values": {"sites": {"Fe": {"isomer_shift_mm_per_s": 0.37, "quadrupole_splitting_mm_per_s": -0.26, "Vzz_1e21_V_per_m2": -1.55, "asymmetry": 0.23, "Vzz_axis": "towards a neighbouring N"}}}, "ground_state": {"method": "r²SCAN+rVV10", "program": "dft", "energy_above_hull_meV_per_atom": 198, "magnetic_order": "none"}, "notes_on_the_results": {"notes": ["By Löwdin's projections, Fe's d orbitals hold 6.62 electrons, and dxy + dx²−y² − (dxz + dyz)/2 − dz² is 0.00, with z along the axis of Vzz. These counts move charge from anions to cations, so they compare only between sites with like neighbours, and to about 0.03 electron. A positive imbalance makes Vzz more positive, but uneven p orbitals, which aren't counted, often outweigh it.", "The remaining notes are on the crystal's structure and ground state.", "Its volume ends 10% smaller than in the measured structure from which it began. The calculation leaves out thermal and zero-point expansion.", "An atom of Fe has a shortest bond of 1.89 Å, against 2.14 in the starting structure. So it may have ended in a lower spin state than the real crystal's, and then the structure, moments and gap aren't the real one's."]}, "run_times": {"this_property": ["r²SCAN+rVV10 single point with electric field gradients (65 atoms, 60 k-points): 36 s on 16 vCPUs (AMD EPYC).", "r²SCAN+rVV10 single point (65 atoms, 60 k-points): 46 s on 16 vCPUs (AMD EPYC).", "Together these used 22 vCPU-minutes."]}}